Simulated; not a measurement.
{"formula": "Ca(OH)Br", "space_group": "C2/m", "property": "spin–orbit splittings at the band edges", "method": {"name": "r²SCAN with spin–orbit coupling", "program": "dft", "known_error": "In our tests on 11 semiconductors with no atom heavier than tellurium, r²SCAN's split-off energies were typically 5% under the measured ones (in Carrier and Wei, arXiv:cond-mat/0403409), while its gaps are usually too narrow, and its spin splittings have had only one test against measurement (Sakano et al., arXiv:1205.3005)."}, "notes": ["The bands, and so the gap, were made self-consistent with spin–orbit coupling, with no atom moved.", "The crystal has an inversion, which with time reversal keeps every level twofold, so no band's spins are split.", "The remaining notes are on the crystal's structure and ground state.", "The gap in r²SCAN+rVV10 is typically 20 to 30% too narrow, by our tests."], "caution": "The crystal's structure or ground state is in some doubt; see the notes after the results.", "values": {"r²SCAN_gap_without_the_coupling_eV": 5.35, "r²SCAN_gap_with_the_coupling_eV": 5.28, "valence_top_at": "Γ", "conduction_bottom_at": "Γ", "valence_spin_splitting_meV": 0, "valence_spin_splitting_coefficient_α_eV_Å": 0, "conduction_spin_splitting_meV": 0, "conduction_spin_splitting_coefficient_α_eV_Å": 0}, "structure": {"cell": {"a": 10.942, "b": 4.011, "c": 6.776, "beta": 107.76}, "sites": [["Ca", "4i", 0.2074, 0, 0.2747], ["O", "4i", 0.3471, 0, 0.609], ["H", "4i", 0.4385, 0, 0.6318], ["Br", "4i", 0.1049, 0, 0.8162]], "relaxed_in": "r²SCAN+rVV10", "starting_structure": "a calculated one, made by putting other elements into a structure from the Materials Project or the Crystallography Open Database and relaxing it with the learned potential PET-OMat"}, "ground_state": {"method": "r²SCAN+rVV10", "program": "dft", "energy_above_hull_meV_per_atom": 0, "magnetic_order": "none"}, "notes_on_the_results": {"notes": ["Without the coupling, neither edge is a threefold level that lies clear of the other bands, so no split-off energy is given.", "The remaining notes are on the crystal's structure and ground state.", "The crystal's strongest bonds, judged by their lengths, formed layers before its relaxation, and now form a three-dimensional network."]}, "run_times": {"this_property": ["r²SCAN single point, 2 runs (8 atoms): 7 s (72 k-points) and 13 s (288 k-points) on 4 vCPUs (Intel Xeon).", "r²SCAN single point with band energies, 3 runs (8 atoms, 72 k-points): from 8 s (bands at 15 k-points) to 13 s (bands at 137 k-points) on 4 vCPUs (Intel Xeon), summing to 29 s.", "r²SCAN+SOC single point with band energies (8 atoms, 72 k-points, with a search for the band edges over many further k-points): 5 s on 16 vCPUs (Intel Xeon).", "Together these used 4.6 vCPU-minutes."]}}